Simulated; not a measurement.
{"formula": "SiC", "space_group": "P3m1", "property": "dielectric response", "method": {"name": "r²SCAN perturbation theory, at 0 K", "program": "our DFT code", "known_error": "In our tests against measurements, in r²SCAN, electronic permittivities of main-group and closed-shell compounds were typically 4% too high (65 crystals), and static ones under 20 were 4% off (85, mostly measured at room temperature)."}, "notes": ["The indices and the reflectance, at normal incidence, hold well below the gap and above the vibrations, and the polarisability is by Clausius and Mossotti's relation. A single permittivity is a mean over directions, and the single index and the reflectance follow from the mean electronic permittivity. The principal indices are listed lowest first, and the birefringence is their spread.", "Tensors have x along a and y in the plane of a and b, and a Born tensor is that of the atom at its site's listed position, with a row for each direction of the field. An element's sites are numbered in the structure's order.", "The listed frequencies are harmonic, at Γ and transverse, with each degenerate set given once. Stability away from Γ wasn't calculated.", "The static permittivity is for a cell that keeps its shape, so it leaves out any part from a piezoelectric strain.", "The remaining notes are on the crystal's structure and ground state.", "The gap in r²SCAN is typically 20 to 30% too narrow, by our tests."], "caution": "Some of these results are doubtful; see the notes after them.", "values": {"static_permittivity": 9.91, "electronic_permittivity": 6.6, "ionic_permittivity": 3.31, "refractive_index": 2.57, "principal_refractive_indices": [2.557, 2.557, 2.592], "birefringence": 0.034, "reflectance_below_the_gap": 0.193, "electronic_polarisability_Å3_per_formula_unit": 3.21, "static_permittivity_tensor": [[9.79, 0, 0], [0, 9.79, 0], [0, 0, 10.2]], "electronic_permittivity_tensor": [[6.54, 0, 0], [0, 6.54, 0], [0, 0, 6.72]], "born_charges_e": [{"site": "Si1", "mean": 2.74, "tensor": [[2.72, 0, 0], [0, 2.72, 0], [0, 0, 2.78]]}, {"site": "Si2", "mean": 2.76, "tensor": [[2.7, 0, 0], [0, 2.7, 0], [0, 0, 2.87]]}, {"site": "Si3", "mean": 2.66, "tensor": [[2.69, 0, 0], [0, 2.69, 0], [0, 0, 2.6]]}, {"site": "Si4", "mean": 2.74, "tensor": [[2.72, 0, 0], [0, 2.72, 0], [0, 0, 2.79]]}, {"site": "Si5", "mean": 2.76, "tensor": [[2.7, 0, 0], [0, 2.7, 0], [0, 0, 2.87]]}, {"site": "Si6", "mean": 2.66, "tensor": [[2.69, 0, 0], [0, 2.69, 0], [0, 0, 2.61]]}, {"site": "Si7", "mean": 2.74, "tensor": [[2.72, 0, 0], [0, 2.72, 0], [0, 0, 2.79]]}, {"site": "Si8", "mean": 2.76, "tensor": [[2.7, 0, 0], [0, 2.7, 0], [0, 0, 2.87]]}, {"site": "Si9", "mean": 2.66, "tensor": [[2.69, 0, 0], [0, 2.69, 0], [0, 0, 2.61]]}, {"site": "Si10", "mean": 2.66, "tensor": [[2.69, 0, 0], [0, 2.69, 0], [0, 0, 2.61]]}, {"site": "Si11", "mean": 2.74, "tensor": [[2.72, 0, 0], [0, 2.72, 0], [0, 0, 2.79]]}, {"site": "Si12", "mean": 2.74, "tensor": [[2.72, 0, 0], [0, 2.72, 0], [0, 0, 2.79]]}, {"site": "Si13", "mean": 2.74, "tensor": [[2.72, 0, 0], [0, 2.72, 0], [0, 0, 2.78]]}, {"site": "Si14", "mean": 2.76, "tensor": [[2.7, 0, 0], [0, 2.7, 0], [0, 0, 2.88]]}, {"site": "C1", "mean": -2.73, "tensor": [[-2.69, 0, 0], [0, -2.69, 0], [0, 0, -2.8]]}, {"site": "C2", "mean": -2.72, "tensor": [[-2.71, 0, 0], [0, -2.71, 0], [0, 0, -2.75]]}, {"site": "C3", "mean": -2.71, "tensor": [[-2.72, 0, 0], [0, -2.72, 0], [0, 0, -2.7]]}, {"site": "C4", "mean": -2.73, "tensor": [[-2.69, 0, 0], [0, -2.69, 0], [0, 0, -2.81]]}, {"site": "C5", "mean": -2.72, "tensor": [[-2.71, 0, 0], [0, -2.71, 0], [0, 0, -2.75]]}, {"site": "C6", "mean": -2.72, "tensor": [[-2.72, 0, 0], [0, -2.72, 0], [0, 0, -2.71]]}, {"site": "C7", "mean": -2.73, "tensor": [[-2.69, 0, 0], [0, -2.69, 0], [0, 0, -2.81]]}, {"site": "C8", "mean": -2.72, "tensor": [[-2.71, 0, 0], [0, -2.71, 0], [0, 0, -2.75]]}, {"site": "C9", "mean": -2.72, "tensor": [[-2.72, 0, 0], [0, -2.72, 0], [0, 0, -2.7]]}, {"site": "C10", "mean": -2.72, "tensor": [[-2.72, 0, 0], [0, -2.72, 0], [0, 0, -2.71]]}, {"site": "C11", "mean": -2.74, "tensor": [[-2.72, 0, 0], [0, -2.72, 0], [0, 0, -2.79]]}, {"site": "C12", "mean": -2.74, "tensor": [[-2.72, 0, 0], [0, -2.72, 0], [0, 0, -2.79]]}, {"site": "C13", "mean": -2.73, "tensor": [[-2.69, 0, 0], [0, -2.69, 0], [0, 0, -2.8]]}, {"site": "C14", "mean": -2.72, "tensor": [[-2.71, 0, 0], [0, -2.71, 0], [0, 0, -2.75]]}], "infrared_active_frequencies_cm-1": [69, 69, 126, 126, 129, 132, 182, 183, 221, 223, 246, 247, 248, 252, 266, 266, 272, 358, 359, 455, 458, 535, 540, 595, 595, 617, 769, 770, 770, 771, 778, 781, 782, 787, 788, 791, 793, 794, 798, 798, 800, 845, 857, 857, 882, 885, 912, 914, 938, 940, 956, 960, 970, 970], "permittivity_that_each_adds": [0.0, 0.0, 0.0, 0.0, 0.0, 0.0, 0.0, 0.0, 0.0, 0.0, 0.0, 0.0, 0.0, 0.0, 0.0, 0.0, 0.0, 0.0, 0.0, 0.0, 0.0, 0.0, 0.0, 0.0, 0.0, 0.0, 0.0, 0.0, 0.0, 0.0, 0.0, 0.0, 0.0, 0.0, 0.0, 1.15, 0.0, 0.0, 0.04, 0.0, 2.12, 0.0, 0.0, 0.0, 0.0, 0.0, 0.0, 0.0, 0.0, 0.0, 0.0, 0.0, 0.0, 0.0], "other_optical_frequencies_cm-1": [], "highest_polar_longitudinal_frequency_cm-1": 978}, "measured": ["Measured on SiC (3C, F-43m): electronic permittivity 6.52.", "Measured on SiC (α): electronic permittivity 6.7 (from n squared).", "Measured on SiC (3C, F-43m): electronic permittivity 6.52 (300 K).", "Measured on SiC (3-layer polytype, F-43m): highest zone-centre phonon 795 cm⁻¹ (Raman).", "Measured on SiC (3C (zinc blende), F-43m): highest zone-centre phonon 797.5 cm⁻¹ (292 K, FTIR reflectance).", "Measured on SiC (hexagonal, P63mc): refractive index 2.63 (300 K).", "Measured on SiC (4H, P63mc): refractive index 2.7.", "Measured on SiC (phase not stated): refractive index 2.65 (visible).", "Measured on SiC (α (4H or 6H)): size of the birefringence 0.043 (single crystal, at 589 nm).", "Measured on SiC (phase not stated): static permittivity 9.72 (300 K).", "Measured on SiC (phase not stated): static permittivity 10 (at high frequency).", "Measured on SiC (phase not stated): static permittivity 9.8.", "Measured on SiC (β, F-43m): zone-centre LO phonon 120.5 meV (300 K).", "Measured on SiC (phase not stated): zone-centre LO phonon 970 cm⁻¹ (infrared lattice spectrum).", "Measured on SiC (cubic, F-43m): zone-centre LO phonon 972 cm⁻¹."], "structure": {"cell": {"a": 3.079, "c": 35.243}, "sites": [["Si", "1a", 0, 0, 0], ["Si", "1a", 0, 0, 0.143], ["Si", "1a", 0, 0, 0.3572], ["Si", "1a", 0, 0, 0.5714], ["Si", "1a", 0, 0, 0.7143], ["Si", "1b", "1/3", "2/3", 0.0715], ["Si", "1b", "1/3", "2/3", 0.2857], ["Si", "1b", "1/3", "2/3", 0.4286], ["Si", "1b", "1/3", "2/3", 0.6429], ["Si", "1b", "1/3", "2/3", 0.8572], ["Si", "1c", "2/3", "1/3", 0.2143], ["Si", "1c", "2/3", "1/3", 0.5], ["Si", "1c", "2/3", "1/3", 0.7857], ["Si", "1c", "2/3", "1/3", 0.9286], ["C", "1a", 0, 0, 0.0536], ["C", "1a", 0, 0, 0.1965], ["C", "1a", 0, 0, 0.4109], ["C", "1a", 0, 0, 0.6249], ["C", "1a", 0, 0, 0.7679], ["C", "1b", "1/3", "2/3", 0.1252], ["C", "1b", "1/3", "2/3", 0.3392], ["C", "1b", "1/3", "2/3", 0.4822], ["C", "1b", "1/3", "2/3", 0.6966], ["C", "1b", "1/3", "2/3", 0.9109], ["C", "1c", "2/3", "1/3", 0.2679], ["C", "1c", "2/3", "1/3", 0.5536], ["C", "1c", "2/3", "1/3", 0.8392], ["C", "1c", "2/3", "1/3", 0.9822]], "relaxed_in": "r²SCAN", "starting_structure": "a measured one from the Crystallography Open Database"}, "ground_state": {"method": "r²SCAN", "program": "our DFT code", "energy_above_hull_meV_per_atom": 0, "magnetic_order": "none"}, "notes_on_the_results": {"notes": ["The k-mesh may be coarse for the vibrations. It wasn't refined further, since a small error in their forces would change the static permittivity by under 4%.", "Of the 3.31 that the ions add to the mean permittivity, 2.12 comes from the vibration at 800 cm⁻¹ (kinetic energy 70% C and 30% Si) and 1.15 from that at 791 cm⁻¹ (70% C and 30% Si). The polar vibrations' mean frequency, weighted by what each adds and taken over inverse squares, is 797 cm⁻¹.", "The lowest optical vibration's kinetic energy is 70% Si and 30% C, and the highest one's 70% C and 30% Si.", "The remaining notes are on the crystal's structure and ground state.", "Another structure of this formula is level with the crystal within the error of its estimate. The estimate rests on a stored DFT result in VASP's r²SCAN, shifted by a fit to the scale of our DFT code's r²SCAN. Only the shift depends on a structure that a learned potential relaxed."]}, "run_times": {"this_property": ["Our DFT code, r²SCAN DFPT Γ-point phonons, permittivity and Born charges with their ground state (28 atoms, 64 k-points, further k-points of its own for the field's response): 78 s on 16 vCPUs (AMD EPYC)."]}}